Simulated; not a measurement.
{"formula": "BaPd3Sb", "space_group": "Imma", "property": "orbital make-up of the electronic states", "method": {"name": "r²SCAN, with Löwdin's projections of the states", "program": "our DFT code", "known_error": "In our tests on 61 crystals, our DFT code and VASP agreed within 0.05 eV on a centre and 1 point on a share nine times in ten, but another choice of orbitals often changes a share by 10 to 60% of itself, and typically moves a centre by 0.1 eV, or by 0.3 for an early metal's d and 0.7 for a metal's p."}, "notes": ["Our DFT code projects the states on free atoms' orbitals, made orthogonal by Löwdin's method, and our own script averages over energy, so counts and shares are approximate.", "A shell's centre is the mean energy of the middle 80% of its filled states, over all its element's atoms, and its marks are the means around their 10% and 90% points. Its count includes its share of the bonds, so a formally empty shell has one too.", "Energies are from the Fermi level, and states are counted down to −12 eV, or −17 for Ba 5p, Sb 5s and Sb 5p. A shell may have gaps between its marks, so its centre is a mean and needn't be a level. Weight in a distant band can pull a mark far out, and the centre too.", "Densities of states are of both spins, and are converged to about 5%, except beside narrow peaks and in dips. Those at the Fermi level are averaged over about 0.1 eV, so beside a steep edge they take in its tail.", "The rest of the states lies in shells that aren't named, such as most elements' outer s, or in no orbital, as between the atoms. Most metals' empty p shells aren't projected on, so their neighbours' counts and shares take in part of that weight.", "The empty d shell of Ba is projected on for the shares, and not for the counts.", "The d shell of Ba is wide enough to take in part of the neighbours' states, so its weight at the Fermi level can be too high.", "These states are calculated without spin–orbit coupling, which would split Ba 5p and Sb 5p."], "values": {"filled_shells": {"Ba 5p": {"electrons_per_atom": 6.0, "centre_eV": -13.7, "lower_mark_eV": -13.8, "upper_mark_eV": -13.4}, "Pd 4d": {"electrons_per_atom": 9.5, "centre_eV": -2.78, "lower_mark_eV": -4.3, "upper_mark_eV": -1.5}, "Sb 5s": {"electrons_per_atom": 1.5, "centre_eV": -10.21, "lower_mark_eV": -10.7, "upper_mark_eV": -6.1}, "Sb 5p": {"electrons_per_atom": 3.8, "centre_eV": -3.36, "lower_mark_eV": -5.7, "upper_mark_eV": -0.5}}, "states_at_the_fermi_level_per_eV_per_atom": 0.34, "mean_states_per_eV_per_atom_in_ranges_from_the_fermi_level": {"−1.5 to 0 eV": 0.52, "−0.3 to 0 eV": 0.38, "0 to 0.3 eV": 0.39, "0 to 1.5 eV": 0.4}, "shares_at_the_fermi_level_percent": {"Pd 4d": 42, "Sb 5p": 26, "Ba 5d": 13, "Sb 5s": 2, "the rest": 17}, "states_at_the_fermi_level_per_eV_per_atom_of_its_element": {"Ba 5d": 0.22, "Pd 4d": 0.24, "Sb 5s": 0.03, "Sb 5p": 0.44}}, "structure": {"cell": {"a": 5.774, "b": 9.591, "c": 8.685}, "sites": [["Ba", "4e", 0, 0.25, 0.46], ["Pd", "4e", 0, 0.25, 0.8654], ["Pd", "8g", 0.25, 0.5268, 0.25], ["Sb", "4a", 0, 0, 0]], "relaxed_in": "r²SCAN", "starting_structure": "a calculated one from the Open Quantum Materials Database"}, "ground_state": {"method": "r²SCAN", "program": "our DFT code", "energy_above_hull_meV_per_atom": 41, "magnetic_order": "none"}, "notes_on_the_results": {"notes": ["Within 1.5 eV of the Fermi level the density of states, per eV and atom and averaged over about 0.1 eV, is highest (1.32) at the lower end of that range. Within 1.5 eV of the Fermi level it is lowest (0.20) at −0.90 eV.", "The remaining notes are on the crystal's structure and ground state.", "The crystal lies 41 meV per atom above another structure of this formula, one built by analogy with a form of BaPd₃P, in space group I4_1md."]}, "run_times": {"this_property": ["Our DFT code, r²SCAN single point with density of states, 2 runs (10 atoms, 7×7×7 k-mesh, 13×13×13 k-mesh for the density of states): 41 to 42 s each on 16 vCPUs (AMD EPYC).", "Of these, the runs added for the analysis of the shells (methods run: r²SCAN) used 11 vCPU-minutes.", "Of these, the runs added for the analysis of the Fermi level (methods run: r²SCAN) used 11 vCPU-minutes.", "A calculation may also rest on runs that weren't added for it."]}}